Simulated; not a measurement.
{"formula": "Cu3Si", "space_group": "Pmmn", "property": "shifts of the vibrations at Γ with pressure", "method": {"name": "harmonic modes at Γ, from force constants by perturbation theory in r²SCAN, in cells with 2% less and more volume, with the shape and atoms relaxed", "program": "The DFT code, with our own scripts for the modes and their slopes", "known_error": "In our only test on a metal, Sb, the slope was nearly twice the measured one, while in 14 insulators without moments, half of 62 measured slopes, all under 10 cm⁻¹ per GPa, were met within 0.4."}, "notes": ["A Grüneisen parameter is −d ln ν/d ln V, and a slope is that times the frequency over the bulk modulus, both at zero pressure and 0 K.", "In our tests, two codes' Grüneisen parameters differed by up to 0.15 for lines above 170 cm⁻¹, and mostly by up to 0.4 for those from 90 to 150, and none under 90 was compared. For a line near 90 cm⁻¹ that pressure softens fast, they were −5.9 and −4.4.", "In our tests on 20 non-magnetic metals in r²SCAN, 1.5 times the k-points along each axis changed the highest line's Grüneisen parameter by 3% or less in 18, and by 10 and 14% in the other two.", "The k-points can move a metal's low modes far: in our tests a denser mesh raised one by half in one metal, and made a large imaginary one real in another."], "caution": "Some of these results are doubtful; see the notes after them.", "values": {"highest_mode_slope_cm-1_per_GPa": 3.8, "highest_mode_gruneisen_parameter": 1.96, "least_gruneisen_parameter_of_modes_from_50_cm-1": 1.79, "modes": [{"frequency_cm-1": 114, "symmetry": "B3g", "allowed_in": "Raman", "gruneisen_parameter": 2.4, "slope_cm-1_per_GPa": 1.7, "kinetic_energy_and_motion": "Cu 100%"}, {"frequency_cm-1": 124, "symmetry": "Au", "allowed_in": "neither Raman nor infrared", "gruneisen_parameter": 2.4, "slope_cm-1_per_GPa": 1.8, "kinetic_energy_and_motion": "Cu 100%"}, {"frequency_cm-1": 125, "symmetry": "B2u", "allowed_in": "infrared", "gruneisen_parameter": 3.1, "slope_cm-1_per_GPa": 2.4, "kinetic_energy_and_motion": "Cu 97%"}, {"frequency_cm-1": 129, "symmetry": "B2g", "allowed_in": "Raman", "gruneisen_parameter": 2.2, "slope_cm-1_per_GPa": 1.8, "kinetic_energy_and_motion": "Cu 100%"}, {"frequency_cm-1": 133, "symmetry": "Ag", "allowed_in": "Raman", "gruneisen_parameter": 2.0, "slope_cm-1_per_GPa": 1.6, "kinetic_energy_and_motion": "Cu 100%"}, {"frequency_cm-1": 139, "symmetry": "B3g", "allowed_in": "Raman", "gruneisen_parameter": 2.5, "slope_cm-1_per_GPa": 2.1, "kinetic_energy_and_motion": "Cu 97%"}, {"frequency_cm-1": 165, "symmetry": "B2u", "allowed_in": "infrared", "gruneisen_parameter": 2.7, "slope_cm-1_per_GPa": 2.8, "kinetic_energy_and_motion": "Cu 100%"}, {"frequency_cm-1": 178, "symmetry": "B3g", "allowed_in": "Raman", "gruneisen_parameter": 1.99, "slope_cm-1_per_GPa": 2.2, "kinetic_energy_and_motion": "Cu 95%"}, {"frequency_cm-1": 182, "symmetry": "Ag", "allowed_in": "Raman", "gruneisen_parameter": 2.26, "slope_cm-1_per_GPa": 2.5, "kinetic_energy_and_motion": "Cu 77%, Si 23%"}, {"frequency_cm-1": 189, "symmetry": "B3u", "allowed_in": "infrared", "gruneisen_parameter": 2.53, "slope_cm-1_per_GPa": 2.9, "kinetic_energy_and_motion": "Cu 100%"}, {"frequency_cm-1": 194, "symmetry": "B1u", "allowed_in": "infrared", "gruneisen_parameter": 2.72, "slope_cm-1_per_GPa": 3.2, "kinetic_energy_and_motion": "Cu 61%, Si 39%"}, {"frequency_cm-1": 197, "symmetry": "B2g", "allowed_in": "Raman", "gruneisen_parameter": 1.79, "slope_cm-1_per_GPa": 2.2, "kinetic_energy_and_motion": "Cu 68%, Si 32%"}, {"frequency_cm-1": 205, "symmetry": "B1g", "allowed_in": "Raman", "gruneisen_parameter": 2.05, "slope_cm-1_per_GPa": 2.6, "kinetic_energy_and_motion": "Cu 100%"}, {"frequency_cm-1": 207, "symmetry": "B1u", "allowed_in": "infrared", "gruneisen_parameter": 2.78, "slope_cm-1_per_GPa": 3.5, "kinetic_energy_and_motion": "Cu 99%"}, {"frequency_cm-1": 211, "symmetry": "Ag", "allowed_in": "Raman", "gruneisen_parameter": 2.49, "slope_cm-1_per_GPa": 3.2, "kinetic_energy_and_motion": "Cu 81%, Si 19%"}, {"frequency_cm-1": 253, "symmetry": "B1u", "allowed_in": "infrared", "gruneisen_parameter": 2.5, "slope_cm-1_per_GPa": 3.9, "kinetic_energy_and_motion": "Cu 53%, Si 47%; stretches Cu–Si"}, {"frequency_cm-1": 260, "symmetry": "B2u", "allowed_in": "infrared", "gruneisen_parameter": 2.32, "slope_cm-1_per_GPa": 3.7, "kinetic_energy_and_motion": "Si 84%, Cu 16%; stretches Cu–Si"}, {"frequency_cm-1": 271, "symmetry": "Ag", "allowed_in": "Raman", "gruneisen_parameter": 2.46, "slope_cm-1_per_GPa": 4.1, "kinetic_energy_and_motion": "Si 58%, Cu 42%; stretches Cu–Si"}, {"frequency_cm-1": 281, "symmetry": "B3u", "allowed_in": "infrared", "gruneisen_parameter": 1.96, "slope_cm-1_per_GPa": 3.4, "kinetic_energy_and_motion": "Si 87%; stretches Cu–Si"}, {"frequency_cm-1": 295, "symmetry": "B3g", "allowed_in": "Raman", "gruneisen_parameter": 2.14, "slope_cm-1_per_GPa": 3.9, "kinetic_energy_and_motion": "Si 92%; stretches Cu–Si"}, {"frequency_cm-1": 318, "symmetry": "B2g", "allowed_in": "Raman", "gruneisen_parameter": 1.96, "slope_cm-1_per_GPa": 3.8, "kinetic_energy_and_motion": "Si 68%, Cu 32%; stretches Cu–Si"}], "bulk_modulus_GPa": 163, "percent_change_of_axes_for_1_percent_of_volume": {"a": 0.26, "b": 0.36, "c": 0.38}}, "structure": {"origin_choice": 2, "cell": {"a": 4.083, "b": 5.134, "c": 4.44}, "sites": [["Cu", "2a", 0.25, 0.25, 0.1528], ["Cu", "4e", 0.25, 0.0008, 0.666], ["Si", "2b", 0.25, 0.75, 0.1816]], "relaxed_in": "r²SCAN", "starting_structure": "a calculated one from the Alexandria database"}, "ground_state": {"method": "r²SCAN", "program": "dft", "energy_above_hull_meV_per_atom": 12, "magnetic_order": "none"}, "notes_on_the_results": {"notes": ["If it's really a metal, free electrons largely hide the infrared lines.", "A separate calculation of its harmonic spectrum, by frozen waves, found no imaginary mode at its own wavevectors."]}, "run_times": {"this_property": ["r²SCAN relaxation in a fixed cell, 6 runs (8 atoms, 896 k-points): from 10 s (1 step) to 16 s (3 steps) on 16 vCPUs (AMD EPYC), summing to 82 s.", "r²SCAN DFPT Γ-point phonons with their ground state, 3 runs (8 atoms, 896 k-points): 11 min each on 16 vCPUs (AMD EPYC), summing to 33 min.", "Together these used 9.1 vCPU-hours."]}}